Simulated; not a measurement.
{"formula": "Sr2Nb2O7", "space_group": "Cmc2_1", "property": "the electronic and static permittivities, Born charges and optical vibrations at Γ", "method": {"name": "the dielectric response, starting from the crystal as relaxed in PBE+D3", "program": "our DFT code", "run_in": "PBE+D3", "as_run": ["Our DFT code calculated the response to a field and the vibrations at Γ by perturbation theory in PBE+D3, for the relaxed crystal."], "by_quantity": ["birefringence: PBE+D3, of the electrons alone, at long wavelengths; in size", "refractive index: PBE+D3, of the electrons alone, at long wavelengths"], "in_general": "Perturbation theory gives the electronic permittivity and, except in most magnets, the Born charges. Where it can't take the ground state's functional, another stands in. Harmonic vibrations give the ions' part. Against measurements, r²SCAN's electronic permittivity was typically 5% off (HSE06's 2%), at worst 31% high or 66% low, and the top frequency 3%. Across 120 crystals, r²SCAN's static permittivity was typically 4% off below 20, and 21% above. Our DFT code gives the electrons' response and force constants. A repeat uses VASP. Our own scripts take slopes where runs give only forces or Berry phases, impose symmetry and sum rules, find the modes, and apply Gonze and Lee's formulas."}, "notes": ["Our DFT code calculated the response to a field and the vibrations at Γ by perturbation theory in PBE+D3, for the relaxed crystal."], "values": {"electronic_permittivity": 4.7, "static_permittivity": 52.0, "refractive_index": 2.167, "birefringence": 0.153, "lowest_optical_vibration_at_Γ_in_cm⁻¹": 41, "highest_vibration_at_Γ_without_the_longitudinal_shift_in_cm⁻¹": 839, "highest_vibration_at_Γ_with_the_longitudinal_shift_in_cm⁻¹": 850}, "structure": {"cell": {"a": 3.964, "b": 26.796, "c": 5.742}, "sites": [["Sr", "4a", 0, 0.0514, 0], ["Sr", "4a", 0, 0.2067, 0.431], ["Nb", "4a", 0, 0.3379, 0.4671], ["Nb", "4a", 0, 0.4414, 0.9998], ["O", "4a", 0, 0.0489, 0.5287], ["O", "4a", 0, 0.151, 0.0045], ["O", "4a", 0, 0.2843, 0.6774], ["O", "4a", 0, 0.3006, 0.2015], ["O", "4a", 0, 0.3877, 0.8018], ["O", "4a", 0, 0.4077, 0.3077], ["O", "4a", 0, 0.4914, 0.7502]], "relaxed_in": "PBE+D3", "starting_structure": "a measured one from the Crystallography Open Database"}, "notes_on_the_results": {"notes": ["Electronic permittivity ε∞, with the ions held: 5.03 along a, 4.37 along b and 4.69 along c, with a mean of 4.70. Well below the gap and above the vibrations, the mean gives a refractive index of 2.167, and the birefringence is 0.153.", "Born charges in e, as means over directions, with their range over an element's sites: Sr +2.47 to +2.81, Nb +6.52 to +6.73, O −2.98 to −2.19.", "Static permittivity, with the ions free and the cell held: 80.8 along a, 41.4 along b and 33.8 along c, with a mean of 52.0. Of the 47.3 that the ions add to the mean, 12.9 comes from the vibration at 169 cm⁻¹ (kinetic energy 73% O and 19% Nb), 6.98 from that at 41 cm⁻¹ (43% Sr, 34% Nb and 24% O) and 6.81 from that at 99 cm⁻¹ (53% Sr and 38% Nb). The polar vibrations' mean frequency, weighted by what each adds and taken over inverse squares, is 79 cm⁻¹.", "Optical vibrations at Γ, without the longitudinal shift, run from 41 to 839 cm⁻¹, and number 63. The lowest one's kinetic energy is 43% Sr, 34% Nb and 24% O, and the highest one's 93% O. With the field that a long polar wave brings, the highest frequency in any direction is 850 cm⁻¹, and that vibration's kinetic energy is 86% O and 13% Nb."]}, "run_times": {"this_calculation": ["Our DFT code, PBE+D3 DFPT Γ-point phonons, permittivity and Born charges with their ground state (22 atoms, 40 k-points, 288-point k-mesh for the field's response in a reduced basis): 6.3 min on 16 vCPUs (AMD EPYC)."]}}